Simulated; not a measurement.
{"formula": "CeO2", "space_group": "Fm-3m", "property": "a dopant's or impurity's charge states, levels and formation energy", "of": {"defect": "Er on Ce's site"}, "series": ["Guests on Ce's site in CeO2 (Fm-3m)", "Er on Ce's site in different crystals"], "results": {"r²SCAN": {"method": {"name": "r²SCAN supercell at one k-point, searched from several starting structures in PBEsol, corrected for its size, and set against HSE06's band edges, with the energies of the states that are stable or nearly so from a larger supercell of 117 atoms, with the 4f electrons of Er held in the core, as many as Er³⁺ has", "program": "VASP 6.6.1 for the supercells and the alignment of the band edges, and our DFT code for the host's permittivities, gap in HSE06 and competing phases, with our own scripts for the search, the relaxations and the size correction", "known_error": "As it's run here, 23 levels of single acceptors were 0.20 eV from measured ones on average, or 48% of their mean depth, and mostly too deep. It gave no value for 1 more, which may be the harder ones. The tests of the method as it's run here weren't blind: the calculation, and our rules for which values count, were refined after results on those cases had been seen, though nothing was fitted to them. With earlier builds and no larger supercell, a blind test missed our pass mark on 15 acceptors, whose depths were 0.20 eV from measured ones on average (75% of the mean depth), and mostly too large. Any level at which the 4f shell of Er gains or loses an electron is missing, and so is any charge that needs one. Formation energies were checked only for 8 interstitial 3d metals in Si, and were 0.43 eV (16%) from measured ones on average, and mostly too low.", "formation_energies": "They are VASP's, all raised by 0.25 eV, which is our DFT code's difference from it on single points at a charge of −1, each with its own elements. That is because VASP's PAW files here are lighter."}, "values": {"host_band_gap_in_HSE06_eV": 3.63, "stable_charges": [2, 1, -1], "further_charges_may_be_stable": true, "transition_levels": [{"charges": "+2/+1", "above_valence_band_eV": 0.87, "below_conduction_band_eV": 2.76}, {"charges": "+1/-1", "above_valence_band_eV": 0.94, "below_conduction_band_eV": 2.69}], "formation_energy_with_fermi_level_at_valence_band_top_eV": {"+2": 0.54, "+1": 1.4, "-1": 3.28}, "formation_energy_with_fermi_level_in_mid_gap_eV": 1.47, "growth_for_these_energies": {"chemical_potentials_from_elements_at_0_K_eV": {"Er": 0.0, "Ce": 0.0}}, "unpaired_electrons_outside_4f_shells": {"+2": 1, "+1": 0, "-1": 0}}, "bader_charges": {"method": "Bader's partition of r²SCAN's density in our DFT code, on VASP's structures and spins, in units of e. They are usually much smaller than formal charges.", "by_the_cell's_charge": {"+2": {"guest": 2.22, "atom_that_it_replaces": 2.41, "nearest_neighbours": [{"element": "O", "count": 8, "mean_charge": -1.03, "in_the_perfect_crystal": -1.2}]}, "+1": {"guest": 2.23, "atom_that_it_replaces": 2.41, "nearest_neighbours": [{"element": "O", "count": 8, "mean_charge": -1.1, "in_the_perfect_crystal": -1.2}]}, "−1": {"guest": 2.24, "atom_that_it_replaces": 2.41, "nearest_neighbours": [{"element": "O", "count": 8, "mean_charge": -1.24, "in_the_perfect_crystal": -1.2}]}}}, "second_code": {"method": "Our DFT code repeated the stable states in r²SCAN as single points on VASP's structures and spins, with its own PAW files and its own energies of the elements. It then searched each for a lower electronic state, with the spin free and the atoms held. The structures, the band edges, any change in a larger supercell and any hydrogen-like estimate are taken from the first calculation, so those aren't checked.", "levels_above_valence_band": {"(+2/+1)": {"VASP_eV": 0.87, "dft_eV": 0.92, "difference_as_percent_of_the_gap": 1.6}, "(+1/−1)": {"VASP_eV": 0.94, "dft_eV": 0.93, "difference_as_percent_of_the_gap": -0.2}}, "formation_energy_from_the_elements_in_mid_gap": {"VASP_eV": 1.21, "dft_eV": 1.47, "difference_as_percent": 20.8}, "search_by_charge": {"+2": "It found no state more than 0.05 eV lower.", "+1": "It found no state more than 0.05 eV lower.", "−1": "It found no state more than 0.05 eV lower."}}, "g0w0": {"method": "Our DFT code ran G₀W₀ from r²SCAN, without spin–orbit coupling, on the host's own cell, with a k-mesh of 4×4×4, and on the defect's closed shells, with the supercell's 60 sites and one k-point. A closed shell's quasiparticle gives the level with the atoms held, and our own code corrects that for the cell's size, taking its charge as a point. VASP's energy of the relaxation that follows is added where an electron leaves, and subtracted where one arrives. A level that takes several electrons at once is the mean of its steps. These levels weren't converged in the cell's size or checked against measurements, and a d or f level can depend strongly on the functional from which G₀W₀ starts.", "host's_gap_eV": 3.35, "levels": {"(+2/+1)": {"r²SCAN's_level_as_percent_of_HSE06's_gap": 24, "as_percent_of_its_gap": 16, "steps": [{"from_charge": 1, "to_charge": 2, "G₀W₀'s_level_with_the_atoms_held_eV": 0.01, "change_in_a_larger_supercell_eV": -0.05}]}}}}, "HSE06": {"method": {"name": "HSE06 supercell at one k-point, with the atoms relaxed from where r²SCAN left them after a search in PBEsol, and corrected for its size, with r²SCAN's changes of energy in a larger supercell of 117 atoms, with the 4f electrons of Er held in the core, as many as Er³⁺ has", "program": "Our DFT code, after the semilocal runs in VASP 6.6.1, with our own scripts for the search, the relaxations and the size correction", "known_error": "As it's run here, 22 levels of single acceptors were 0.12 eV from measured ones on average, or 29% of their mean depth. It gave no value for 2 more, which may be the harder ones. The tests of the method as it's run here weren't blind: the calculation, and our rules for which values count, were refined after results on those cases had been seen, though nothing was fitted to them. Any level at which the 4f shell of Er gains or loses an electron is missing, and so is any charge that needs one."}, "values": {"host_band_gap_eV": 3.63, "stable_charges": [3, 2, 1, -1], "transition_levels": [{"charges": "+3/+2", "above_valence_band_eV": 0.39, "below_conduction_band_eV": 3.24}, {"charges": "+2/+1", "above_valence_band_eV": 1.05, "below_conduction_band_eV": 2.58}, {"charges": "+1/-1", "above_valence_band_eV": 1.16, "below_conduction_band_eV": 2.46}], "further_charges_may_be_stable": true}}, "DD-RSH-CAM": {"method": {"name": "DD-RSH-CAM supercell at one k-point, with the atoms relaxed from where r²SCAN left them after a search in PBEsol, and corrected for its size, with r²SCAN's changes of energy in a larger supercell of 117 atoms, with the 4f electrons of Er held in the core, as many as Er³⁺ has", "program": "Our DFT code, after the semilocal runs in VASP 6.6.1, with our own scripts for the search, the relaxations and the size correction", "known_error": "As it's run here, 20 levels of single acceptors were 0.53 eV from measured ones on average, or 122% of their mean depth, and mostly too deep. We count that as a miss. It gave no value for 4 more, which may be the harder ones. The tests of the method as it's run here weren't blind: the calculation, and our rules for which values count, were refined after results on those cases had been seen, though nothing was fitted to them. Any level at which the 4f shell of Er gains or loses an electron is missing, and so is any charge that needs one."}, "values": {"host_band_gap_eV": 5.13, "stable_charges": [3, 2, 1, -1], "transition_levels": [{"charges": "+3/+2", "above_valence_band_eV": 0.86, "below_conduction_band_eV": 4.28}, {"charges": "+2/+1", "above_valence_band_eV": 1.52, "below_conduction_band_eV": 3.62}, {"charges": "+1/-1", "above_valence_band_eV": 1.55, "below_conduction_band_eV": 3.58}], "further_charges_may_be_stable": true}}}, "formation_energy_from_the_elements_in_mid_gap": {"about": "The guest comes from its element at 0 K, and any atom that it replaces returns to its own, so no compound limits their chemical potentials. The Fermi level is in the middle of HSE06's gap, and each method has its own lowest charge there. The elements have r²SCAN's structures and magnetic orders in each method, but for weak moments and moves worth under 0.05 eV, and any change that r²SCAN found in a larger supercell is added in each. Unless it's noted otherwise, the r²SCAN and rev-vdW-DF2 values are VASP's, shifted by our DFT code's difference from it on single points in r²SCAN. The HSE06 value comes from the same code and supercells as its levels, with no dispersion forces. The rev-vdW-DF2 value comes from single points in VASP on r²SCAN's structures and spins, at each charge within 0.5 eV of the lowest in r²SCAN. HSE06's and rev-vdW-DF2's formation energies haven't been checked against measurements. HSE06's value rests on elemental Ce, and a hybrid is poorly suited to a metal with partly filled d bands. The shift of VASP's values is 0.25 eV upwards. The 4f electrons of Er are held in the core, in the metal too, which may move all these values alike by some tenths of an eV.", "r²SCAN": {"program": "VASP, shifted towards our DFT code", "charge": -1, "energy_eV": 1.47}, "HSE06": {"program": "our DFT code", "charge": -1, "energy_eV": 2.08, "by_charge_with_fermi_level_at_valence_band_top_eV": {"+3": 0.12, "+2": 0.51, "+1": 1.56, "−1": 3.89}}, "rev-vdW-DF2": {"program": "VASP, shifted towards our DFT code", "charge": -1, "energy_eV": 1.27}, "agreement": {"on_the_sign": "they agree", "spread_eV": 0.81, "spread_as_percent_of_the_mean_size": 50}}, "explaining_quantities": {"about": "These are for the first supercell, and the charges that came out stable, except those whose energy is only an estimate. Each functional relaxes from the last one's structure, and stops once it's predicted to gain under 8 meV more (16 in r²SCAN, after its first step), so distances may be a few hundredths of an Å off its own minimum, or still the last one's. One k-point can split bonds that should be equal, by as much as 6% for a soft centre in a narrow gap, and so a splitting of that size doesn't show a real distortion. A guest's move off its site may be false too. Orbitals are Kohn–Sham ones at the supercell's one k-point, which misses the band edges, and count from that functional's own valence-band top with no correction for the cell's charge, so they aren't transition levels. The nearest atoms needn't all be bonded.", "host_band_edges_on_r²SCAN's_structure_with_the_mean_potentials_aligned": {"r²SCAN": {"valence_band_top_eV": 0.0, "conduction_band_bottom_eV": 2.16}, "HSE06": {"valence_band_top_eV": -0.56, "conduction_band_bottom_eV": 3.07}}, "host_static_permittivity_in_r²SCAN_principal_values": [28.2, 28.2, 28.2], "r²SCAN": {"moments_and_shares": "within VASP's atomic spheres", "nearest_atoms_of_the_replaced_atom_Å": {"O": [2.35, 2.35, 2.35, 2.35, 2.35, 2.35, 2.35, 2.35]}, "by_charge": {"+2": {"nearest_atoms_Å": {"O": [2.18, 2.19, 2.32, 2.32, 2.33, 2.34, 2.34, 2.36]}, "guest_off_its_site_Å": 0.36, "largest_move_of_a_host_atom_Å": 0.69, "the_cell's_moment_μB": 1, "moment_on_the_guest_μB": -0.01, "highest_filled_orbital": {"eV": -0.12, "percent_on_the_guest": 1}, "lowest_empty_orbital": {"eV": 0.72, "percent_on_the_guest": 0}}, "+1": {"no_atom_moved_in_this_functional": true, "nearest_atoms_Å": {"O": [2.22, 2.22, 2.29, 2.32, 2.36, 2.36, 2.36, 2.37]}, "guest_off_its_site_Å": 0.28, "largest_move_of_a_host_atom_Å": 0.63, "the_cell's_moment_μB": 0, "highest_filled_orbital": {"eV": 0.31, "percent_on_the_guest": 0}, "lowest_empty_orbital": {"eV": 2.22, "percent_on_the_guest": 0}}, "-1": {"no_atom_moved_in_this_functional": true, "nearest_atoms_Å": {"O": [2.36, 2.36, 2.36, 2.36, 2.36, 2.36, 2.36, 2.36]}, "guest_off_its_site_Å": 0.0, "largest_move_of_a_host_atom_Å": 0.03, "the_cell's_moment_μB": 0, "highest_filled_orbital": {"eV": -0.17, "percent_on_the_guest": 2}, "lowest_empty_orbital": {"eV": 2.22, "percent_on_the_guest": 0}}}}, "HSE06": {"moments_and_shares": "Hirshfeld's and Voronoi's, in our DFT code", "nearest_atoms_of_the_replaced_atom_Å": {"O": [2.35, 2.35, 2.35, 2.35, 2.35, 2.35, 2.35, 2.35]}, "by_charge": {"+3": {"nearest_atoms_Å": {"O": [2.19, 2.2, 2.3, 2.31, 2.35, 2.36, 2.37, 2.38]}, "guest_off_its_site_Å": 0.42, "largest_move_of_a_host_atom_Å": 0.71, "the_cell's_moment_μB": 0, "highest_filled_orbital": {"eV": -0.12, "percent_on_the_guest": 0}, "lowest_empty_orbital": {"eV": 2.0, "percent_on_the_guest": 1}}, "+2": {"nearest_atoms_Å": {"O": [2.19, 2.2, 2.36, 2.36, 2.37, 2.37, 2.37, 2.39]}, "guest_off_its_site_Å": 0.37, "largest_move_of_a_host_atom_Å": 0.7, "the_cell's_moment_μB": 1, "moment_on_the_guest_μB": 0.0, "highest_filled_orbital": {"eV": -0.12, "percent_on_the_guest": 0}, "lowest_empty_orbital": {"eV": 2.2, "percent_on_the_guest": 0}}, "+1": {"nearest_atoms_Å": {"O": [2.24, 2.24, 2.3, 2.33, 2.38, 2.38, 2.38, 2.39]}, "guest_off_its_site_Å": 0.28, "largest_move_of_a_host_atom_Å": 0.66, "the_cell's_moment_μB": 0, "highest_filled_orbital": {"eV": 0.33, "percent_on_the_guest": 0}, "lowest_empty_orbital": {"eV": 3.74, "percent_on_the_guest": 0}}, "-1": {"nearest_atoms_Å": {"O": [2.38, 2.38, 2.38, 2.38, 2.38, 2.38, 2.38, 2.38]}, "guest_off_its_site_Å": 0.0, "largest_move_of_a_host_atom_Å": 0.02, "the_cell's_moment_μB": 0, "highest_filled_orbital": {"eV": -0.24, "percent_on_the_guest": 1}, "lowest_empty_orbital": {"eV": 3.7, "percent_on_the_guest": 0}}}}, "DD-RSH-CAM": {"moments_and_shares": "Hirshfeld's and Voronoi's, in our DFT code", "nearest_atoms_of_the_replaced_atom_Å": {"O": [2.35, 2.35, 2.35, 2.35, 2.35, 2.35, 2.35, 2.35]}, "by_charge": {"+3": {"nearest_atoms_Å": {"O": [2.19, 2.21, 2.3, 2.33, 2.37, 2.37, 2.39, 2.4]}, "guest_off_its_site_Å": 0.41, "largest_move_of_a_host_atom_Å": 0.74, "the_cell's_moment_μB": 0, "highest_filled_orbital": {"eV": -0.13, "percent_on_the_guest": 0}, "lowest_empty_orbital": {"eV": 2.81, "percent_on_the_guest": 1}}, "+2": {"nearest_atoms_Å": {"O": [2.2, 2.2, 2.36, 2.36, 2.38, 2.38, 2.39, 2.41]}, "guest_off_its_site_Å": 0.37, "largest_move_of_a_host_atom_Å": 0.71, "the_cell's_moment_μB": 1, "moment_on_the_guest_μB": 0.0, "highest_filled_orbital": {"eV": -0.14, "percent_on_the_guest": 0}, "lowest_empty_orbital": {"eV": 3.14, "percent_on_the_guest": 0}}, "+1": {"nearest_atoms_Å": {"O": [2.25, 2.25, 2.29, 2.32, 2.4, 2.4, 2.41, 2.41]}, "guest_off_its_site_Å": 0.26, "largest_move_of_a_host_atom_Å": 0.66, "the_cell's_moment_μB": 0, "highest_filled_orbital": {"eV": 0.26, "percent_on_the_guest": 0}, "lowest_empty_orbital": {"eV": 5.22, "percent_on_the_guest": 0}}, "-1": {"nearest_atoms_Å": {"O": [2.39, 2.39, 2.39, 2.39, 2.39, 2.39, 2.39, 2.39]}, "guest_off_its_site_Å": 0.0, "largest_move_of_a_host_atom_Å": 0.04, "the_cell's_moment_μB": 0, "highest_filled_orbital": {"eV": -0.26, "percent_on_the_guest": 1}, "lowest_empty_orbital": {"eV": 5.17, "percent_on_the_guest": 0}}}}}, "structure": {"host": {"relaxed_in": "r²SCAN", "relaxed_by": "our DFT code", "cell": {"a": 5.438}, "sites": [["Ce", "4a", 0, 0, 0], ["O", "8c", 0.25, 0.25, 0.25]], "starting_structure": "a measured one from the Crystallography Open Database"}, "defect_in_r²SCAN": {"supercell_vectors_Å": [[-2.719, 5.438, 8.156], [8.156, 5.438, 2.719], [-8.156, 5.438, -2.719]], "the_16_nearest_atoms_from_the_guest_by_charge_Å": {"+2": [["O", -1.19, -1.18, -1.39], ["O", -1.21, -1.19, 1.37], ["O", 1.55, 1.59, 0.66], ["O", 1.55, 1.59, -0.69], ["O", 1.56, -1.05, 1.38], ["O", 1.57, -1.05, -1.38], ["O", -1.06, 1.58, 1.36], ["O", -1.04, 1.6, -1.39], ["Ce", -2.51, -2.49, 0.02], ["Ce", 0.21, -2.44, -2.71], ["Ce", -2.42, 0.34, -2.74], ["Ce", -2.49, 0.28, 2.7], ["Ce", 0.24, -2.45, 2.74], ["Ce", 2.93, -2.42, -0.03], ["Ce", -2.45, 2.95, -0.03], ["Ce", 3.01, 0.17, 2.74]], "+1": [["O", -1.22, -1.23, -1.39], ["O", -1.23, -1.23, 1.38], ["O", 1.53, 1.54, 0.72], ["O", 1.52, 1.55, -0.79], ["O", -1.16, 1.52, 1.38], ["O", 1.52, -1.15, 1.39], ["O", 1.53, -1.15, -1.39], ["O", -1.16, 1.54, -1.39], ["Ce", -2.54, -2.54, 0.02], ["Ce", 0.18, -2.5, -2.71], ["Ce", -2.49, 0.26, -2.73], ["Ce", -2.53, 0.21, 2.71], ["Ce", 0.2, -2.51, 2.74], ["Ce", 2.88, -2.49, -0.02], ["Ce", -2.5, 2.89, -0.02], ["Ce", 0.11, 2.96, 2.69]], "-1": [["O", 1.37, 1.36, 1.36], ["O", -1.36, -1.36, 1.36], ["O", 1.36, -1.36, -1.37], ["O", -1.37, 1.36, -1.36], ["O", 1.36, 1.36, -1.37], ["O", -1.36, 1.36, 1.37], ["O", -1.37, -1.36, -1.36], ["O", 1.37, -1.36, 1.36], ["Ce", -2.7, 2.7, 0.0], ["Ce", 0.0, 2.7, 2.7], ["Ce", -2.7, -2.7, 0.0], ["Ce", 0.0, -2.7, 2.7], ["Ce", 0.0, 2.7, -2.71], ["Ce", 2.7, -2.7, 0.0], ["Ce", 2.7, 2.7, 0.0], ["Ce", 0.0, -2.7, -2.7]]}}}, "notes": {"on all the methods": ["Charges from +3 to −1 were calculated, in a supercell of 60 atoms whose images lie 10.2 Å apart. There, at one mean-value k-point, away from Γ, VASP relaxed 59 defect structures with PBEsol, and then, with r²SCAN, the best at each charge that the defect held. A relaxation stops, often at its first step in the second functional, once it is predicted to gain under 4 meV more in the first or 8 meV in the second (16 after its first step), and that gain is counted. One that runs out of steps may have up to 50 meV left. The size correction (after Kumagai and Oba) uses a static permittivity of 28. Of the structures in PBEsol, 40 began from random distortions, at charges of +3, +2, +1 and −1, and 18 of these came to no usable end. Where PBEsol left other forms near the best there, the lowest few were relaxed in r²SCAN too. Last, at +1, three in PBEsol began with two of the host's O atoms joined. That stage found no clearly lower state that is counted.", "The 4f electrons of Er are held in the core, so any band edge, level or trapping that they would bring is left out. Much of the conduction-band bottom lies on Ce, whose 4f levels r²SCAN misplaces, so the defect's levels are less sure than usual.", "Only the nearest neighbours are listed, so longer bonds may be left out.", "Every value leaves out spin–orbit coupling, which in r²SCAN narrows the host's gap by 0.07 eV (3%).", "The host was relaxed with its symmetry kept. On a coarser k-mesh that both codes took, VASP's gap with the supercell's PAW files differs from our DFT code's in HSE06 by −0.149 eV (−4.1%), and in DD-RSH-CAM by −0.248 eV (−4.8%). The conduction-band bottom is set by our DFT code's gap, so depths below it from VASP's cells would change by as much against VASP's own.", "DD-RSH-CAM's share of exact exchange comes from the electronic permittivity in r²SCAN, and wasn't made self-consistent. Fitted to the screening in the random-phase approximation on r²SCAN's bands, its inverse range is 1.46 Å⁻¹.", "The search can still miss a lower structure. In 91 settled defects of a random sample, twelve further random starting structures at each charge that they held lowered the least energy at some Fermi level by over 0.1 eV in 11, in r²SCAN's first supercell. The median of those falls was 0.4 eV (17% of the gap), and the largest 1.9 eV. Counting unstable charges too, 27 of 424 states fell by over 0.1 eV. This record's values include no such further random structures.", "To scale any error here, 0.1 eV is 2.8% of this crystal's gap in HSE06. The tests and other runs of ours that the methods' notes cite mostly used earlier builds of the programs."], "on r²SCAN": ["Aligned by the mean electrostatic potential, HSE06's valence-band top lies 0.56 eV below r²SCAN's, and its conduction-band bottom 0.91 eV above r²SCAN's, whose gap is 2.16 eV with the supercell's settings. Unless it is said below, a deep level stays put while those edges move, so its depth changes by that edge's shift.", "With r²SCAN, VASP also relaxed the states that are stable or nearly so in a larger supercell, of 117 atoms whose images lie 12.8 Å apart, and corrected them likewise. That changed their energies by +0.10 eV at +2, +0.05 eV at +1, −0.12 eV at 0 and +0.01 eV at −1. The results include those changes, while the structures are the first cell's. Any other charge takes the change of the nearest one that was repeated. Counting from the valence-band top, the first cell alone gave (+2/+1) at 0.92 eV; (+1/−1) at 0.96 eV.", "The level (+1/−1) takes more than one electron at once (negative U), and there the charge 0 lies 0.59 eV higher with its hole self-trapped (and its self-interaction taken out).", "At a charge of −1, it has 8 O at 2.36 Å, where Ce had 8 O at 2.35 Å. At a charge of +1, it has 8 O at 2.22 to 2.37 Å, where Ce had 8 O at 2.35 Å, and lies 0.3 Å off the site, and two O have formed a bond of 1.51 Å. At a charge of +2, with one unpaired electron and 70% of the atoms' spin on two O, it has 8 O at 2.18 to 2.36 Å, where Ce had 8 O at 2.35 Å, and lies 0.4 Å off the site, and two O have formed a bond of 1.36 Å.", "These further numbers aren't settled. A state at a charge of +3 isn't counted, since this method can't put a further, loosely held hole on the same footing as the trapped first one. If it is counted, then by r²SCAN's own states, at +3, +2, +1, 0 and −1, without the trapped one, (+3/+2) lies 0.14 eV above the valence-band top. The distortion that traps the hole costs 0.79 eV, so that its light would peak at 2.48 eV.", "With the Fermi level at the valence-band top, the formation energy is 2.93 eV at a charge of 0. By these runs that charge is never stable.", "HSE06 often makes so wide a gap too narrow, by a few tenths of an eV or, in the widest, by over 2 eV, so levels may lie further from one edge or both than is given, and one just inside the true gap may be missed. The edges' error also passes into the formation energies of charged states, and of those with a shallow or localised carrier.", "The formation energies count from the elements at 0 K, and not from a real growth, since a compound that limits that is held out so that predictions can be checked on it. So they don't tell how readily the defect forms, and may be below zero.", "Between the charges +2 and +1 this Er's Bader charge changes by only 0.01 e, so the carriers that make that difference probably lie mostly on the host's atoms.", "Between the charges +1 and −1 this Er's Bader charge changes by only 0.01 e, so the carriers that make that difference probably lie mostly on the host's atoms.", "This Er has no valence electron left to give once the defect's charge is −1, so at +1 the further holes are on the host's atoms."], "on HSE06": ["Our DFT code then relaxed the perfect cell and six of the defect's structures in HSE06, on the same lattice. The perfect cell's atoms hardly moved. The valence-band top is the perfect cell's highest level, moved by HSE06's step from its k-point to the true top, and the gap of 3.6 eV is HSE06's by our DFT code.", "At each structure's end our DFT code searched for a lower electronic state, with the net spin free. The atoms were held in that search, so it can miss a state that is lower only once they have moved. At a charge of +3 the state that counts is that search's, with opposed moments and no net spin, and lies 0.78 eV below the state with no net spin from which the search began, which is part of its gain on relaxing.", "With r²SCAN, VASP also relaxed the states that are stable or nearly so in a larger supercell, of 117 atoms whose images lie 12.8 Å apart, and corrected them likewise. That changed their energies by +0.10 eV at +2, +0.05 eV at +1, −0.12 eV at 0 and +0.01 eV at −1. HSE06 wasn't run in that cell, and its energies at those charges are given the same changes. Any other charge takes the change of the nearest one that was repeated.", "As the Fermi level rises through the gap, the defect's charge goes from +3 to +2, then +1, then −1. (+3/+2) lies 0.39 eV above the valence-band top and 3.24 eV below the conduction-band bottom. (+2/+1) lies 1.05 eV above the valence-band top and 2.58 eV below the conduction-band bottom. (+1/−1) lies 1.16 eV above the valence-band top and 2.46 eV below the conduction-band bottom. It takes more than one electron at once (negative U), and there the charge 0 lies 0.48 eV higher.", "Counting from the valence-band top, the study from r²SCAN's energies, in the same gap, has (+2/+1) at 0.87 eV; (+1/−1) at 0.94 eV.", "At a charge of −1, it has 8 O at 2.38 Å, where Ce had 8 O at 2.35 Å. At a charge of +1, it has 8 O at 2.24 to 2.39 Å, where Ce had 8 O at 2.35 Å, and lies 0.3 Å off the site, and two O have formed a bond of 1.47 Å. At a charge of +2, with one unpaired electron and 87% of the atoms' spin on two O, it has 8 O at 2.19 to 2.39 Å, where Ce had 8 O at 2.35 Å, and lies 0.4 Å off the site, and 2 O atoms have moved 0.7 Å off their sites, and two O have formed a bond of 1.32 Å. At a charge of +3, it has 8 O at 2.19 to 2.38 Å, where Ce had 8 O at 2.35 Å, and lies 0.4 Å off the site, and 2 O atoms have moved 0.7 Å off their sites, and two O have formed a bond of 1.31 Å.", "The defect's own relaxation in HSE06 gained 1.17 eV at +3, 0.14 eV at +2, 0.07 eV at +1, 0.55 eV at 0 and 0.03 eV at −1.", "The following capture's numbers are only for information, and aren't settled, since one of its two states isn't counted as stable. At a charge of 0 the defect can capture an electron from the conduction-band bottom, which frees 2.95 eV. The atoms then move, by 3.3 amu^½ Å in mass-weighted distance, and give 1.38 eV to phonons, so the emission peaks at 1.57 eV. Of that relaxation, 0.26 eV is the correction for the cell's size, mostly for the ions' polarisation beyond it. The motion and its forces are only those within the cell. By the forces that set off that motion, the phonons' mean energy is 48 meV, and so the Huang–Rhys factor is 29. That makes the band 0.60 eV wide at half its height in the cold, and 0.71 eV at 300 K. The two states' parabolas cross 0.44 eV up, which is the classical barrier to capture without light. Any error in HSE06's gap passes into these energies. This capture is at the level (0/−1), 0.68 eV above the valence-band top and 2.95 eV below the conduction-band bottom. That isn't among the levels above, since the state at a charge of 0 misses being stable by 0.48 eV where it comes nearest. In that state, with one unpaired electron and 87% of the atoms' spin on two O, it has 8 O at 2.31 to 2.40 Å, where Ce had 8 O at 2.35 Å.", "HSE06 often makes so wide a gap too narrow, by a few tenths of an eV or, in the widest, by over 2 eV, so levels may lie further from one edge or both than is given, and one just inside the true gap may be missed.", "The search didn't go past a charge of +3, at which two O are bonded to each other. Such a state can often take a further hole, so a higher charge may be stable.", "The search can miss holes that are trapped on separate anions, and the hybrid was given a further start for them only where its notes say so, on one choice of atoms. So a state with several holes may lie lower than any here, by some tenths of an eV or more, which would move or add levels on the valence band's side.", "This Er has no valence electron left to give once the defect's charge is −1, so at +1 and +3 the further holes are on the host's atoms."], "on DD-RSH-CAM": ["Our DFT code then relaxed the perfect cell and six of the defect's structures in DD-RSH-CAM, on the same lattice. The perfect cell's atoms hardly moved. The valence-band top is the perfect cell's highest level, moved by DD-RSH-CAM's step from its k-point to the true top, and the gap of 5.1 eV is DD-RSH-CAM's by our DFT code. DD-RSH-CAM's share of exact exchange falls from 100% at short range to 15% at long range, which is the inverse of the crystal's electronic permittivity, and is half way between at 0.3 Å. Where a band edge is made of f levels, DD-RSH-CAM's gap can be far too wide. In our tests of CeO₂ and ThO₂, whose f shells are empty, it is 5.0 and 7.3 eV, where HSE06 gives 3.6 and 6.1.", "At each structure's end our DFT code searched for a lower electronic state, with the net spin free. The atoms were held in that search, so it can miss a state that is lower only once they have moved. At a charge of +3 the state that counts is that search's, with opposed moments and no net spin, and lies 1.25 eV below the state with no net spin from which the search began, which is part of its gain on relaxing.", "With r²SCAN, VASP also relaxed the states that are stable or nearly so in a larger supercell, of 117 atoms whose images lie 12.8 Å apart, and corrected them likewise. That changed their energies by +0.10 eV at +2, +0.05 eV at +1, −0.12 eV at 0 and +0.01 eV at −1. DD-RSH-CAM wasn't run in that cell, and its energies at those charges are given the same changes. Any other charge takes the change of the nearest one that was repeated.", "As the Fermi level rises through the gap, the defect's charge goes from +3 to +2, then +1, then −1. (+3/+2) lies 0.86 eV above the valence-band top and 4.28 eV below the conduction-band bottom. (+2/+1) lies 1.52 eV above the valence-band top and 3.62 eV below the conduction-band bottom. (+1/−1) lies 1.55 eV above the valence-band top and 3.58 eV below the conduction-band bottom. It takes more than one electron at once (negative U), and there the charge 0 lies 0.41 eV higher.", "Counting from the valence-band top, the study from r²SCAN's energies, in HSE06's gap of 3.6 eV, has (+2/+1) at 0.87 eV; (+1/−1) at 0.94 eV. That puts (+2/+1) 2.76 eV and (+1/−1) 2.69 eV below HSE06's conduction-band bottom.", "At a charge of −1, it has 8 O at 2.39 Å, where Ce had 8 O at 2.35 Å. At a charge of +1, it has 8 O at 2.25 to 2.41 Å, where Ce had 8 O at 2.35 Å, and lies 0.3 Å off the site, and two O have formed a bond of 1.47 Å. At a charge of +2, with one unpaired electron and 90% of the atoms' spin on two O, it has 8 O at 2.20 to 2.41 Å, where Ce had 8 O at 2.35 Å, and lies 0.4 Å off the site, and 2 O atoms have moved 0.7 Å off their sites, and two O have formed a bond of 1.30 Å. At a charge of +3, it has 8 O at 2.19 to 2.40 Å, where Ce had 8 O at 2.35 Å, and lies 0.4 Å off the site, and 2 O atoms have moved 0.7 Å off their sites, and two O have formed a bond of 1.30 Å.", "The defect's own relaxation in DD-RSH-CAM gained 1.87 eV at +3, 0.26 eV at +2, 0.13 eV at +1, 0.76 eV at 0 and 0.06 eV at −1.", "The following capture's numbers are only for information, and aren't settled, since one of its two states isn't counted as stable. At a charge of 0 the defect can capture an electron from the conduction-band bottom, which frees 4.00 eV. The atoms then move, by 3.4 amu^½ Å in mass-weighted distance, and give 1.54 eV to phonons, so the emission peaks at 2.45 eV. Of that relaxation, 0.28 eV is the correction for the cell's size, mostly for the ions' polarisation beyond it. The motion and its forces are only those within the cell. By the forces that set off that motion, the phonons' mean energy is 48 meV, and so the Huang–Rhys factor is 32. That makes the band 0.64 eV wide at half its height in the cold, and 0.75 eV at 300 K. The two states' parabolas cross 0.97 eV up, which is the classical barrier to capture without light. Any error in DD-RSH-CAM's gap passes into these energies. This capture is at the level (0/−1), 1.14 eV above the valence-band top and 4.00 eV below the conduction-band bottom. That isn't among the levels above, since the state at a charge of 0 misses being stable by 0.41 eV where it comes nearest. In that state, with one unpaired electron and 90% of the atoms' spin on two O, it has 8 O at 2.31 to 2.41 Å, where Ce had 8 O at 2.35 Å.", "The search didn't go past a charge of +3, at which two O are bonded to each other. Such a state can often take a further hole, so a higher charge may be stable.", "The search can miss holes that are trapped on separate anions, and the hybrid was given a further start for them only where its notes say so, on one choice of atoms. So a state with several holes may lie lower than any here, by some tenths of an eV or more, which would move or add levels on the valence band's side.", "This Er has no valence electron left to give once the defect's charge is −1, so at +1 and +3 the further holes are on the host's atoms."]}, "run_times": ["HSE06 single point, with a search for lower states, in our DFT code, 2 runs (60 atoms): 368 to 617 s each on 8 vCPUs (AMD EPYC, Intel Xeon).", "HSE06 relaxation, with a search for lower states, in our DFT code, 7 runs (60 atoms): 157 to 3,577 s each on 8 vCPUs (AMD EPYC, Intel Xeon).", "HSE06 band edges of the host in our DFT code (3 atoms): 9 s on 16 vCPUs (AMD EPYC).", "DD-RSH-CAM single point, with a search for lower states, in our DFT code, 2 runs (60 atoms): 268 to 804 s each on 8 vCPUs (AMD EPYC).", "DD-RSH-CAM relaxation, with a search for lower states, in our DFT code, 7 runs (60 atoms): 226 to 6,704 s each on 8 vCPUs (AMD EPYC, Intel Xeon).", "DD-RSH-CAM band edges of the host in our DFT code (3 atoms): 10 s on 16 vCPUs (AMD EPYC).", "HSE06 single point of a reference in our DFT code, 2 runs (1 to 2 atoms): 25 to 30 s each on 8 vCPUs (AMD EPYC).", "r²SCAN single point, with a search for lower states, in our DFT code, 4 runs (60 atoms): 41 to 107 s each on 8 vCPUs (AMD EPYC, Intel Xeon).", "r²SCAN single point of a reference in our DFT code, 2 runs (1 to 2 atoms): 3 to 5 s each on 8 vCPUs (AMD EPYC).", "G₀W₀ of the host in our DFT code (3 atoms): 9 s on 16 vCPUs (AMD EPYC).", "G₀W₀ of a doped supercell in our DFT code (60 atoms): 82 s on 16 vCPUs (AMD EPYC)."]}